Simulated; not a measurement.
{"formula": "Nb9O21(PO4)", "space_group": "C2", "property": "electric field gradients and quadrupole couplings", "method": {"name": "r²SCAN", "program": "dft", "known_error": "In our tests on 74 crystals, 83 quadrupole couplings of various elements lay typically 10% from the measured ones, and within 25% four times in five, though small ones can be far off."}, "notes": ["The gradients are for atoms at rest. Vzz is the tensor's principal value of largest size. A coupling is the size of eQVzz/h, for the isotope's tabulated quadrupole moment Q (Stone, IAEA, INDC(NDS)-0833, 2021). A site's number counts its element's sites in the structure's order.", "The remaining notes are on the crystal's structure and ground state.", "The gap in r²SCAN is typically 20 to 30% too narrow, by our tests."], "caution": "Some of these results are doubtful; see the notes after them.", "structure": {"cell": {"a": 22.137, "b": 3.833, "c": 15.653, "beta": 135}, "sites": [["Nb", "2a", 0, 0, 0], ["Nb", "4c", 0.1091, 0.9504, 0.891], ["Nb", "4c", 0.1134, 0.9526, 0.4427], ["Nb", "4c", 0.1707, 0.4612, 0.7841], ["Nb", "4c", 0.2182, 0.9632, 0.3273], ["P", "2b", 0, 0.207, 0.5], ["O", "2a", 0, 0.4699, 0], ["O", "4c", 0.0108, 0.9468, 0.2911], ["O", "4c", 0.0505, 0.4257, 0.6156], ["O", "4c", 0.0529, 0.9592, 0.9369], ["O", "4c", 0.065, 0.9882, 0.5145], ["O", "4c", 0.1126, 0.4483, 0.8609], ["O", "4c", 0.116, 0.9632, 0.1689], ["O", "4c", 0.1447, 0.4664, 0.4894], ["O", "4c", 0.1554, 0.9476, 0.8001], ["O", "4c", 0.1755, 0.9743, 0.3957], ["O", "4c", 0.2196, 0.4667, 0.7304], ["O", "4c", 0.2201, 0.9391, 0.0447], ["O", "4c", 0.2482, 0.9657, 0.6356]], "relaxed_in": "r²SCAN", "starting_structure": "a calculated one from the Materials Project"}, "values": {"sites": {"Nb1": {"Vzz_1e21_V_per_m2": -13.0, "asymmetry": 0.0, "Vzz_axis": "along b (towards a neighbouring O)", "isotope": "93Nb", "quadrupole_coupling_size_MHz": 100, "highest_NQR_line_MHz": 16.7}, "Nb2": {"Vzz_1e21_V_per_m2": -4.28, "asymmetry": 0.44, "Vzz_axis": "towards a neighbouring O", "isotope": "93Nb", "quadrupole_coupling_size_MHz": 33.1, "highest_NQR_line_MHz": 5.44}, "Nb3": {"Vzz_1e21_V_per_m2": -2.33, "asymmetry": 0.1, "Vzz_axis": "at 65° to its shortest bond (to O)", "isotope": "93Nb", "quadrupole_coupling_size_MHz": 18.0, "highest_NQR_line_MHz": 3.0}, "Nb4": {"Vzz_1e21_V_per_m2": -2.31, "asymmetry": 0.11, "Vzz_axis": "at 65° to its shortest bond (to O)", "isotope": "93Nb", "quadrupole_coupling_size_MHz": 17.8, "highest_NQR_line_MHz": 2.97}, "Nb5": {"Vzz_1e21_V_per_m2": -4.21, "asymmetry": 0.46, "Vzz_axis": "towards a neighbouring O", "isotope": "93Nb", "quadrupole_coupling_size_MHz": 32.6, "highest_NQR_line_MHz": 5.34}, "P": {"Vzz_1e21_V_per_m2": 1.78, "asymmetry": 0.0}, "O1": {"Vzz_1e21_V_per_m2": -1.83, "asymmetry": 0.02, "isotope": "17O", "quadrupole_coupling_size_MHz": 1.13, "highest_NQR_line_MHz": 0.339}, "O2": {"Vzz_1e21_V_per_m2": -0.98, "asymmetry": 0.31, "isotope": "17O", "quadrupole_coupling_size_MHz": 0.605, "highest_NQR_line_MHz": 0.178}, "O3": {"Vzz_1e21_V_per_m2": 9.88, "asymmetry": 0.21, "isotope": "17O", "quadrupole_coupling_size_MHz": 6.12, "highest_NQR_line_MHz": 1.82}, "O4": {"Vzz_1e21_V_per_m2": -1.59, "asymmetry": 0.8, "isotope": "17O", "quadrupole_coupling_size_MHz": 0.986, "highest_NQR_line_MHz": 0.27}, "O5": {"Vzz_1e21_V_per_m2": 9.88, "asymmetry": 0.21, "isotope": "17O", "quadrupole_coupling_size_MHz": 6.12, "highest_NQR_line_MHz": 1.82}, "O6": {"Vzz_1e21_V_per_m2": 3.9, "asymmetry": 0.66, "isotope": "17O", "quadrupole_coupling_size_MHz": 2.41, "highest_NQR_line_MHz": 0.676}, "O7": {"Vzz_1e21_V_per_m2": -1.58, "asymmetry": 0.78, "isotope": "17O", "quadrupole_coupling_size_MHz": 0.979, "highest_NQR_line_MHz": 0.269}, "O8": {"Vzz_1e21_V_per_m2": 3.27, "asymmetry": 0.59, "isotope": "17O", "quadrupole_coupling_size_MHz": 2.02, "highest_NQR_line_MHz": 0.573}, "O9": {"Vzz_1e21_V_per_m2": 3.27, "asymmetry": 0.59, "isotope": "17O", "quadrupole_coupling_size_MHz": 2.02, "highest_NQR_line_MHz": 0.572}, "O10": {"Vzz_1e21_V_per_m2": 1.67, "asymmetry": 0.97, "isotope": "17O", "quadrupole_coupling_size_MHz": 1.03, "highest_NQR_line_MHz": 0.275}, "O11": {"Vzz_1e21_V_per_m2": -0.98, "asymmetry": 0.31, "isotope": "17O", "quadrupole_coupling_size_MHz": 0.605, "highest_NQR_line_MHz": 0.178}, "O12": {"Vzz_1e21_V_per_m2": 1.67, "asymmetry": 0.97, "isotope": "17O", "quadrupole_coupling_size_MHz": 1.04, "highest_NQR_line_MHz": 0.276}, "O13": {"Vzz_1e21_V_per_m2": 3.89, "asymmetry": 0.66, "isotope": "17O", "quadrupole_coupling_size_MHz": 2.41, "highest_NQR_line_MHz": 0.674}}}, "ground_state": {"method": "r²SCAN", "program": "dft", "energy_above_hull_meV_per_atom": 0, "magnetic_order": "none"}, "notes_on_the_results": {"notes": ["By Löwdin's projections, Nb1's d orbitals hold 2.93 electrons, and dxy + dx²−y² − (dxz + dyz)/2 − dz² is −0.14, with z along the axis of Vzz; Nb2's d orbitals hold 2.98 electrons, and dxy + dx²−y² − (dxz + dyz)/2 − dz² is −0.02, with z along the axis of Vzz; Nb5's d orbitals hold 2.98 electrons, and dxy + dx²−y² − (dxz + dyz)/2 − dz² is −0.02, with z along the axis of Vzz. These counts move charge from anions to cations, so they compare only between sites with like neighbours, and to about 0.03 electron. A positive imbalance makes Vzz more positive, but uneven p orbitals, which aren't counted, often outweigh it.", "Where the asymmetry is near 1, Vzz's sign and axis say little."]}, "run_times": {"this_property": ["r²SCAN single point with electric field gradients (35 atoms, 80 k-points): 27 s on 16 vCPUs (AMD EPYC).", "r²SCAN single point (35 atoms, 80 k-points): 43 s on 16 vCPUs (AMD EPYC).", "Together these used 19 vCPU-minutes."]}}